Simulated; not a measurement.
{"formula": "IrPd3Sn4", "space_group": "Pm", "property": "optical response and colour of a metal", "method": {"name": "r²SCAN", "program": "dft", "known_error": "In our tests on 21 metals, its reflectance near 633 nm missed the measured one by 4 percentage points in the median, but by 19 to 28 in copper, TiN and AuAl₂, and in an earlier test by 38 in VN."}, "notes": ["The spectrum is that of independent particles, without local fields or spin–orbit coupling. The free electrons' damping isn't calculated, but taken as 0.1 eV. The transitions between bands are smeared by 0.1 eV, and their lifetimes, which would smooth peaks and dips, are left out.", "A reflectance is a flat surface's at normal incidence, and the colour is that of its mirror reflection in daylight. They and ε are means over polarisations. The film is free-standing and has that mean ε, and the sunlight is AM1.5G. The sphere is far smaller than the wavelength, and a value for a range is a mean over photon energy.", "The lowest plasmon is taken as the first energy at which ε₁ rises through zero with an ε₂ under 2, or under 5 if that zero is sharp. The strongest peak of energy loss can lie far higher. Over 8 eV ε₁ often grazes zero, so the plasmon can be many eV wide, and another zero could have counted. Its energy hasn't been tested against measurement."], "values": {"unscreened_plasma_energy_of_free_electrons_eV": 4.03, "least_unscreened_plasma_energy_over_polarisations_eV": 2.97, "polarisation_of_plasmon_and_onset": "in the direction in which the crystal conducts best", "lowest_plasmon_eV": 15.46, "interband_onset_eV": null, "reflectance_percent": {"450 nm": 52, "550 nm": 56, "633 nm": 56, "650 nm": 56}, "permittivity_at_633_nm": {"ε1": 0.99, "ε2": 23}, "interband_ε2": {"0.5 eV": 50, "0.75 eV": 33, "1 eV": 29, "1.25 eV": 28, "1.5 eV": 24, "2 eV": 23, "3 eV": 14, "5 eV": 9.1}, "colour_CIELAB": {"L*": 79, "a*": 0, "b*": 3, "C*": 3}, "sunlight_absorbed_by_an_opaque_piece_percent": 43, "daylight_through_a_10_nm_film_percent": 22, "width_of_hyperbolic_range_eV": 0.0, "absorption_of_a_small_sphere_in_water_um2_per_um3": {"400 to 700 nm": 14, "700 to 1350 nm": 5.0}, "mean_interband_ε2_from_800_to_2500_nm": 32}, "structure": {"cell": {"a": 6.067, "b": 3.893, "c": 6.519, "beta": 90.03}, "sites": [["Ir", "1a", 0, 0, 0], ["Pd", "1a", 0.4962, 0, 0.1142], ["Pd", "1b", 0.014, 0.5, 0.6121], ["Pd", "1b", 0.5138, 0.5, 0.4999], ["Sn", "1a", 0.3115, 0, 0.7199], ["Sn", "1a", 0.8172, 0, 0.3894], ["Sn", "1b", 0.1936, 0.5, 0.2147], ["Sn", "1b", 0.7086, 0.5, 0.8994]], "relaxed_in": "r²SCAN", "starting_structure": "a guess, made by putting other elements into another crystal's structure, and relaxing or resizing it with learned potentials"}, "ground_state": {"method": "r²SCAN", "program": "dft", "energy_above_hull_meV_per_atom": 2, "magnetic_order": "none"}, "notes_on_the_results": {"notes": ["The free electrons' plasma energy is 4.03 eV (4.7 along b, 4.2 along a and 3.0 along c). The plasmon is given for light polarised in the direction in which the crystal conducts best. With the transitions between bands, the lowest plasmon lies at 15.46 eV, where that polarisation's ε₁ rises through zero and ε₂, with the free electrons' part, is 1.1.", "For light polarised in the direction in which the crystal conducts best, the ε₂ of the transitions between bands is already over 1 at 0.3 eV, the lowest energy that is looked at, so no onset is given. A clear window, in which it stays under 1 just above the plasmon, is looked for only where the plasmon lies under 5 eV.", "At 633 nm, by axis, ε is −6.9 + 24i along b, 1.6 + 25i along c and 8.3 + 21i along a. Depending on the polarisation, the reflectance runs from 50 to 62%, a contrast of 13 points by the unrounded values.", "The absorption of a small sphere of it in water has no strong, clear peak between 0.5 and 5 eV, but rises to 58 μm² per μm³ by 5 eV. The sphere's plasmon needs ε₁ near −3.5 and a small ε₂.", "From 0.80 eV to 3.93 eV, ε₁ is negative for one polarisation and positive for another, and that is the widest of several such stretches. But to count as hyperbolic it has to be larger in size than ε₂ in both, and no such range is 0.05 eV wide. Within that stretch it comes nearest at 2.12 eV, where ε is −6.4 + 21i along b and 6.8 + 22i along a."]}, "run_times": {"this_property": ["r²SCAN single point with independent-particle optics (8 atoms, 400 k-points, 200-point k-mesh for the optics, 131 bands, k·p interpolation between the k-points): 2.2 min on 4 vCPUs (AMD EPYC)."]}}